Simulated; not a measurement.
{"formula": "Na3Bi2SbS6", "space_group": "C2/m", "property": "orbital make-up of the electronic states", "method": {"name": "r²SCAN, with Löwdin's projections of the states", "program": "our DFT code", "known_error": "In our tests on 61 crystals, our DFT code and VASP agreed within 0.05 eV on a centre and 1 point on a share nine times in ten, but another choice of orbitals often changes a share by 10 to 60% of itself, and typically moves a centre by 0.1 eV, or by 0.3 for an early metal's d and 0.7 for a metal's p."}, "notes": ["Our DFT code projects the states on free atoms' orbitals, made orthogonal by Löwdin's method, and our own script averages over energy, so counts and shares are approximate.", "A shell's centre is the mean energy of the middle 80% of its filled states, over all its element's atoms, and its marks are the means around their 10% and 90% points. Its count includes its share of the bonds, so a formally empty shell has one too.", "Energies are from the valence-band top, and states are counted down to −17 eV. A shell may have gaps between its marks, so its centre is a mean and needn't be a level. Weight in a distant band can pull a mark far out, and the centre too.", "The shares of the highest filled and the lowest empty state are means over any states that are degenerate with them. Those within 0.3 eV can differ, since a flatter band nearby can outweigh that state.", "The rest of the states lies in shells that aren't named, such as most elements' outer s, or in no orbital, as between the atoms. Most metals' empty p shells aren't projected on, so their neighbours' counts and shares take in part of that weight.", "These states are calculated without spin–orbit coupling, which would split Bi 6p and Sb 5p.", "The remaining notes are on the crystal's structure and ground state.", "Without spin–orbit coupling, the gap in r²SCAN of a compound of Pb, Bi or Po can be far wider than the real one, as it is in PbTe and Bi₂Te₃.", "With spin–orbit coupling a gap in r²SCAN is usually too narrow, so it needn't be nearer the real one than the gap without."], "structure": {"cell": {"a": 17.78, "b": 4.017, "c": 8.183, "beta": 104.77}, "sites": [["Na", "2a", 0, 0, 0], ["Na", "4i", 0.3332, 0, 0.6672], ["Bi", "4i", 0.3344, 0, 0.1686], ["Sb", "2c", 0, 0, 0.5], ["S", "4i", 0.1616, 0, 0.5858], ["S", "4i", 0.1683, 0, 0.0771], ["S", "4i", 0.498, 0, 0.2628]], "relaxed_in": "r²SCAN", "starting_structure": "a calculated one from the Alexandria database"}, "values": {"filled_shells": {"Bi 6s": {"electrons_per_atom": 2.0, "centre_eV": -10.01, "lower_mark_eV": -13.6, "upper_mark_eV": -2.6}, "Bi 6p": {"electrons_per_atom": 2.1, "centre_eV": null, "lower_mark_eV": null, "upper_mark_eV": -2.5}, "Sb 5s": {"electrons_per_atom": 2.0, "centre_eV": -7.74, "lower_mark_eV": -12.5, "upper_mark_eV": -0.3}, "Sb 5p": {"electrons_per_atom": 2.2, "centre_eV": null, "lower_mark_eV": null, "upper_mark_eV": -2.6}, "S 3p": {"electrons_per_atom": 4.9, "centre_eV": -2.34, "lower_mark_eV": -4.6, "upper_mark_eV": -0.8}}, "shares_within_0.3_eV_of_the_valence_band_top_percent": {"S 3p": 77, "Sb 5s": 17, "Bi 6s": 1, "Bi 6p": 1, "the rest": 3}, "shares_within_0.3_eV_of_the_conduction_band_bottom_percent": {"Bi 6p": 40, "Sb 5p": 26, "S 3p": 9, "the rest": 24}, "shares_of_the_highest_filled_state_percent": {"S 3p": 77, "Sb 5s": 20, "Bi 6p": 1, "the rest": 2}, "shares_of_the_lowest_empty_state_percent": {"Bi 6p": 42, "Sb 5p": 26, "S 3p": 1, "the rest": 31}}, "ground_state": {"method": "r²SCAN", "program": "our DFT code", "energy_above_hull_meV_per_atom": 22, "magnetic_order": "none"}, "notes_on_the_results": {"notes": ["Part of Bi 6p lies far down, among the s bands, which pull its lower mark down to −12.4 eV, and can pull its centre too, which comes out at −4.53 eV, so neither is given as a value.", "Part of Sb 5p lies far down, among the s bands, which pull its lower mark down to −12.1 eV, and can pull its centre too, which comes out at −4.58 eV, so neither is given as a value."]}, "run_times": {"this_property": ["Our DFT code, r²SCAN single point with density of states (12 atoms, 196 k-points, 1,372-point k-mesh for the density of states): 59 s on 16 vCPUs (Intel Xeon)."]}}